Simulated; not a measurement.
{"property": "capture of carriers at a defect's level", "host": "wurtzite GaN", "formula": "GaN", "space_group": "P6_3mc", "defect": "N on a site of Ga", "symbol": "N_Ga", "level": "(+1/0)", "series": ["Capture at the levels of N_Ga in wurtzite GaN", "Capture at the (+1/0) level of N_Ga in wurtzite GaN, alone and with a neighbouring defect", "Capture at the (+1/0) level of defects on a site of Ga in wurtzite GaN", "Capture at the (+1/0) level of N on a cation's site, in several hosts"], "method": "Every value is calculated by DFT, and not measured, in our plane-wave PAW DFT code. Each is under its method's name: the screened hybrid HSE06; DD-r²SCAN, which is r²SCAN with a share of 1/ε∞ = 0.184 of unscreened exact exchange; the middle-range hybrid HISS; or plain r²SCAN, whose gap is too narrow. The cell has 156 sites, on r²SCAN's lattice, with one mean-value k-point and smooth cutoffs centred on 480 eV (HSE06 and HISS) and 510 eV (DD-r²SCAN and r²SCAN). Each charge's start came from a search of many sites, shapes and spins in r²SCAN and HSE06. HSE06 relaxed those starts. To find two states that a downhill path joins, one charge's structure is then given the other charge and relaxed. Each method relaxed both states at those spins, and followed each along the line through the minima, with closed shells kept unpolarised. Lower electronic states were searched for at both minima's structures, and not at the other points. The points take a looser SCF tolerance than the default, which moved a test's energy by under 0.2 meV. Where the carrier leaves its orbital on the defect, the difference of the two curves is extended as a straight line. Levels have Kumagai and Oba's correction (Phys. Rev. B 89, 195205), and count from that method's own band edges. The ions beyond the cell are added, as a second vibration that a point charge displaces, to the relaxation energies, Huang–Rhys factors, light, barriers and cross-sections. Cross-sections follow Alkauskas, Yan and Van de Walle (Phys. Rev. B 90, 075202), on each method's anharmonic curves. All take HSE06's electron–phonon coupling with the bands within 26 meV of the edge, uncorrected for the cell's charge, and a point charge's Sommerfeld factor at HSE06's harmonic mean mass. That analysis is by our own code. There is no spin–orbit coupling, dispersion term, vibrational entropy or narrowing of the gap by vibrations.", "lab_check": {"result": "This kind missed most of the marks that were set before it was compared with measurements. Only its levels passed. The figures are HSE06's, mostly for Si, Ge and GaN, and no gate oxide or silicon nitride was checked.", "levels": "Passed in HSE06 and DD-r²SCAN, and missed in the other two. 55 of 57 were found, and missed by 0.13 eV on average (10% of the gap), and by up to 0.67. DD-r²SCAN's missed by 0.13, HISS's by 0.18 and r²SCAN's by 0.28. Differences within a host missed by 0.14 eV, which is 90% of their mean size, though those over 0.2 eV had the right sign in 93% of pairs. The only three in oxides (Ga₂O₃ and ZnO) were all about 0.4 eV too shallow (34 to 71% of their depth). HSE06's gaps of GaN and AlN are 8% too narrow, and the other hybrids' 5 to 16% too wide. Oxides' gaps may be further off.", "relaxation_energies": "Missed. 20 were too large by 0.17 eV on average (53% of the measured mean), as an offset and not a factor, and the other hybrids' were larger still. In GaN about 0.07 eV of that comes from how the measured ones are defined. Changes within a host were good to 28%, and those over 0.1 eV had the right sign in 96% of pairs. Ten phonon energies were 37% too low, largely as they leave out the ions beyond the cell.", "light": "Missed. All 16 energies were too low, by 0.45 eV on average (17%; DD-r²SCAN's missed by 12% and HISS's by 11%) and by up to 1.3 in ZnO, though changes over 0.2 eV within a host all had the right sign. Ten widths in GaN were within 11% on average, but their order was unreliable.", "cross_sections": "Missed badly. 30 of 44 got a value. The 16 that release under three times their relaxation energy were off by a median factor of 10, and by up to 10⁵. The other 14 were off by a median factor of about 6,000, and by up to 10¹⁰ or more, nearly all too low, as were all 7 at attractive centres.", "barriers": "Missed. The cross-sections' own had a value for only 11, which missed by 0.02 eV on average, or as much as their size. Of the 16 classical barriers on the curves, 8 were under 0.1 eV, and the rest were 0.12 to 2.3 eV. So a high barrier or a small cross-section here doesn't show that the real capture is slow."}, "known_error": "A random sample, of 69 levels of 25 defects, was repeated in HSE06 in a cell about twice as large, at one k-point. In gaps over 2 eV the levels moved by 0.3% of the gap on average, the relaxation energies by 1.5% of their mean and the barriers by 5% of theirs. In narrower gaps those were 1.3%, 7% and 27%, the last mostly in a few cases. Cross-sections typically moved under twofold, but at worst by over 10⁵ (in Ge). By the later, fuller set of those repeats, about one in nine distances between the minima, and one in seven Huang–Rhys factors, moved by 10% or more. Searching 26 crossings in all coordinates changed their barriers by about 20% of their mean, and lowered 5 by over 0.1 eV. In a small cell, VASP's HSE06 repeated 172 sums of the two relaxation energies to 0.3% of their mean in the wider gaps, and to 0.5% in the narrower. In one more it ended in another electronic state, and was 55% higher. A barrier that rests on an extended curve is rough. Searching 47 defects again, with three times the random moves, found a state that was over 0.1 eV lower at 5 of their 154 stable charges (3%), all in oxides.", "definitions": "Q is the mass-weighted distance along the straight line from the higher charge's minimum (x = 0) to the lower's (x = 1). A charge's relaxation energy is its energy at the other's structure above its own minimum. Its phonon energy is from the cell's curvature along Q about that minimum, and its Huang–Rhys factor counts the phonons in its relaxation. A barrier on the curves is the least classical energy at which the two states meet, with the carrier at its band's edge. Tunnelling or a crossing off the line can make a real activation energy far lower, and a repulsive centre's field adds to it. Marcus's is (released − λ)²/4λ, for the mean relaxation energy λ, where the two are within twofold. A capture is inverted if it releases more than the final charge's relaxation energy. Light's energies are vertical ones, between the level and that band's edge. They're given where they lie in the gap and both charges keep the carrier on the defect, and don't show that it glows. A width is at half height, for a Gaussian. It takes one vibration along the line for all those in the cell, and so is narrower than they would give wherever soft and stiff ones both take part. A cross-section is for direct capture by many phonons alone, into one final structure, and is the coefficient over √(3kT/m), with the density-of-states mass. It leaves out capture through excited or hydrogen-like states, other vibrations, Auger capture and light, so a real one can be far larger. The carrier is taken to be in its band, though many oxides trap holes by themselves. A host's atom between the sites, with an empty site beside it, has sometimes just swung aside by about 1 Å, with its bonds whole. A small v is a vacancy.", "notes_with_values_in_HSE06_unless_they_name_another_method": ["Some of these results are doubtful; see the notes after them."], "band_gap_eV": {"HSE06": 3.21, "DD-r²SCAN": 3.69, "HISS": 4.06, "r²SCAN": 2.36}, "level_above_valence_band_eV": {"HSE06": 1.85, "DD-r²SCAN": 2.08, "HISS": 2.21, "r²SCAN": 1.38}, "distance_between_the_minima_u½Å": {"HSE06": 1.99, "DD-r²SCAN": 2.06, "HISS": 1.94, "r²SCAN": 1.85}, "longest_move_of_an_atom_Å": {"HSE06": 0.32, "DD-r²SCAN": 0.32, "HISS": 0.27, "r²SCAN": 0.3}, "part_of_each_relaxation_energy_from_ions_beyond_the_cell_eV": 0.14, "states": [{"charge": 1, "net_spin_μB": 1, "structure_in_HSE06": "One N lies 0.39 Å from a 4-fold site of Ga, with 3 N at 1.45 Å.", "relaxation_energy_eV": {"HSE06": 0.67, "DD-r²SCAN": 0.69, "HISS": 0.76, "r²SCAN": 0.63}, "phonon_energy_meV": {"HSE06": 37, "DD-r²SCAN": 38, "HISS": 41, "r²SCAN": 37}, "Huang_Rhys_factor": {"HSE06": 16.0, "DD-r²SCAN": 16.0, "HISS": 16.0, "r²SCAN": 15.0}}, {"charge": 0, "net_spin_μB": 0, "structure_in_HSE06": "One N lies on a 4-fold site of Ga, with 3 N at 1.52 Å.", "relaxation_energy_eV": {"HSE06": 0.6, "DD-r²SCAN": 0.67, "HISS": 0.72, "r²SCAN": 0.56}, "phonon_energy_meV": {"HSE06": 31, "DD-r²SCAN": 34, "HISS": 38, "r²SCAN": 31}, "Huang_Rhys_factor": {"HSE06": 16.0, "DD-r²SCAN": 17.0, "HISS": 17.0, "r²SCAN": 15.0}}], "electron_capture": {"reaction": "N_Ga(+1) + e⁻ → N_Ga(0)", "centre": "attractive", "energy_released_eV": {"HSE06": 1.36, "DD-r²SCAN": 1.61, "HISS": 1.85, "r²SCAN": 0.98}, "Marcus's_barrier_eV": {"HSE06": 0.21, "DD-r²SCAN": 0.31, "HISS": 0.42, "r²SCAN": 0.06}, "emitted_light_eV": {"HSE06": 0.76, "DD-r²SCAN": 0.94, "HISS": 1.13, "r²SCAN": 0.42}, "its_width_at_0_K_eV": {"HSE06": 0.38, "DD-r²SCAN": 0.38, "HISS": 0.4}, "absorbed_light_that_frees_the_carrier_eV": {"HSE06": 2.03, "DD-r²SCAN": 2.3, "HISS": 2.61, "r²SCAN": 1.61}, "doubts_on_the_cross_section": "With the coupling at N_Ga(+1) instead, HSE06 gives 1.3e-17 cm². An attractive centre often captures much faster through its hydrogen-like states.", "direct_multiphonon_cross_section_at_300_K_cm²": {"HSE06": 9.8e-19, "DD-r²SCAN": 6.1e-20, "HISS": 2.6e-21, "r²SCAN": 6.9e-17}, "its_range_among_the_hybrids_in_decades": 2.6, "in_HSE06": {"coupling_eV_per_u½Å": 0.0038, "coupling_taken_at": "N_Ga(0)", "Sommerfeld_factor_at_300_K": 7.4, "coefficient_at_300_K_cm³_per_s": 2.6e-11, "cross_section_cm²": {"150 K": 8.9e-19, "450 K": 1.6e-18}, "its_activation_energy_near_300_K_eV": 0.02}}, "hole_capture": {"reaction": "N_Ga(0) + h⁺ → N_Ga(+1)", "centre": "neutral", "energy_released_eV": {"HSE06": 1.85, "DD-r²SCAN": 2.08, "HISS": 2.21, "r²SCAN": 1.38}, "barrier_rests_on_an_extended_curve_in": "HSE06, DD-r²SCAN, HISS and r²SCAN", "Marcus's_barrier_eV": {"HSE06": 0.58, "DD-r²SCAN": 0.72, "HISS": 0.73, "r²SCAN": 0.26}, "emitted_light_eV": {"HSE06": 1.18, "DD-r²SCAN": 1.39, "HISS": 1.45, "r²SCAN": 0.75}, "its_width_at_0_K_eV": {"HSE06": 0.39, "DD-r²SCAN": 0.38, "HISS": 0.35, "r²SCAN": 0.4}, "absorbed_light_that_frees_the_carrier_eV": {"HSE06": 2.46, "DD-r²SCAN": 2.75, "HISS": 2.92, "r²SCAN": 1.95}, "doubts_on_the_cross_section": "The coupling along the line is very weak, as it is where symmetry forbids it, so other vibrations, or a band just past the edge, may carry the capture.", "direct_multiphonon_cross_section_at_300_K_cm²": {"HSE06": 3.3e-23, "DD-r²SCAN": "under 1e-24", "HISS": "under 1e-24", "r²SCAN": 6.8e-20}, "in_HSE06": {"coupling_eV_per_u½Å": 0.0008, "coupling_taken_at": "N_Ga(+1)", "Sommerfeld_factor_at_300_K": 1.0, "coefficient_at_300_K_cm³_per_s": 3.3e-16, "cross_section_cm²": {"150 K": 7.9e-24, "450 K": 1.6e-22}, "its_activation_energy_near_300_K_eV": 0.09}}, "agreement_between_methods": {"the_level_lies": {"in the gap's upper half": "HSE06, DD-r²SCAN, HISS and r²SCAN"}, "the_lower_barrier_on_the_curves_is": {"the electron's": "HSE06, DD-r²SCAN, HISS and r²SCAN"}, "the_electron's_capture_is": {"inverted": "HSE06, DD-r²SCAN, HISS and r²SCAN"}, "the_hole's_capture_is": {"inverted": "HSE06, DD-r²SCAN, HISS and r²SCAN"}, "range_of_λ_among_the_hybrids_as_percent_of_its_mean": 15}, "atoms_in_HSE06": {"orbital_that_takes_the_carrier": "By Löwdin's projections at x = 0.5 and one k-point, which can make like atoms differ, it has 36% on N1 (mostly p) and 26% on N5 (mostly p), and 3% on the half of the atoms that is furthest from the defect.", "bonds_and_near_distances_that_change_most_Å_from_+1_to_0": ["N1–N5 2.51 → 2.71", "N4–N1 1.453 → 1.520", "N2–N1 1.449 → 1.515", "N3–N1 1.450 → 1.516", "Ga3–N6 1.968 → 2.026", "Ga1–N3 2.045 → 1.990", "Ga2–N2 2.047 → 1.993"], "columns": "atom | place at x = 0, in Å from the defect's middle | move to x = 1, in Å | moments at x = 0 and 1, in μB | Bader charges likewise", "nearest_atoms": ["N1 | 0.00 0.00 0.00 | 0.00 0.00 0.11 | 0.43 0.00 | 0.08 -0.02", "N2 | -1.23 -0.71 -0.28 | -0.03 -0.02 -0.04 | 0.06 0.00 | -1.02 -1.11", "N3 | 1.23 -0.71 -0.28 | 0.03 -0.02 -0.03 | 0.06 0.00 | -1.03 -1.11", "N4 | 0.00 1.43 -0.28 | 0.00 0.03 -0.03 | 0.06 0.00 | -1.03 -1.11", "N5 | 0.00 0.00 2.50 | 0.00 0.00 0.32 | 0.17 0.00 | -1.57 -1.68", "Ga1 | 1.55 -0.89 -2.29 | -0.01 0.00 0.01 | 0.02 0.00 | 1.68 1.67", "Ga2 | -1.55 -0.90 -2.29 | 0.01 0.00 0.01 | 0.02 0.00 | 1.68 1.67", "Ga3 | 0.00 0.01 5.57 | 0.00 0.00 -0.09 | 0.00 0.00 | 1.70 1.71", "N6 | 0.00 0.00 7.54 | 0.00 0.00 -0.03 | 0.00 0.00 | -1.69 -1.68"]}, "curves_in_HSE06": {"columns": "x | Q in u½Å | the cell's energy in eV above its own minimum, of N_Ga(+1) | of N_Ga(0). Brackets mark a point that the curve leaves out, as one charge's electrons are changing their state there or before it, and a dash one that wasn't obtained.", "points": ["-1.81 | -3.61 | 2.617 | 4.185", "-1.36 | -2.71 | 1.415 | 2.811", "-0.92 | -1.83 | 0.618 | 1.785", "-0.48 | -0.96 | 0.161 | 1.030", "0.00 | 0.00 | 0.000 | 0.461", "0.25 | 0.50 | 0.039 | 0.258", "0.50 | 1.00 | 0.147 | 0.115", "0.75 | 1.50 | 0.313 | 0.029", "1.00 | 1.99 | 0.526 | 0.000", "1.55 | 3.10 | 1.151 | 0.146", "2.11 | 4.21 | (2.053) | 0.628", "2.61 | 5.21 | (3.179) | 1.472", "3.04 | 6.06 | – | 2.717"]}, "host_crystal": {"primitive_cell_Å": ["3.1839 0.0000 0.0000", "-1.5920 2.7574 0.0000", "0.0000 0.0000 5.1846"], "supercell_matrix": [[3, -1, 1], [-2, -3, 2], [1, -2, -2]], "nearest_image_Å": 12.6, "means_over_directions_in_r²SCAN": {"optical_permittivity": 5.43, "static_permittivity": 9.95, "mean_longitudinal_optical_phonon_meV": 91}, "masses_of_one_band_and_valley_in_HSE06": {"electron": {"density_of_states": 0.2, "harmonic_mean": 0.2}, "hole": {"density_of_states": 1.4, "harmonic_mean": 0.51}}}, "notes_on_the_results": {"notes_with_values_in_HSE06_unless_they_name_another_method": ["In HISS the carrier moves to other atoms on the way to the valence band, and the curves follow it. Its first orbital might give a lower barrier."]}, "run_times": ["HSE06 relaxation and search for lower electronic states in our DFT code, 3 runs (156 atoms): 18 to 32 s each on one H200.", "HSE06 in our DFT code: both charges' relaxations, the points of both curves, and the searches for lower electronic states (156 atoms): 137 s on one H200.", "HSE06 relaxation of the perfect supercell, and band edges in the primitive cell, in our DFT code (156 atoms): 19 s on one H200.", "HSE06 electron–phonon couplings with the band edges in our DFT code (156 atoms): 100 s on one H200.", "DD-r²SCAN in our DFT code: both charges' relaxations, the points of both curves, and the searches for lower electronic states (156 atoms): 206 s on one H200.", "DD-r²SCAN relaxation of the perfect supercell, and band edges in the primitive cell, in our DFT code (156 atoms): 17 s on one H200.", "HISS in our DFT code: both charges' relaxations, the points of both curves, and the searches for lower electronic states (156 atoms): 207 s on one H200.", "HISS relaxation of the perfect supercell, and band edges in the primitive cell, in our DFT code (156 atoms): 28 s on one H200.", "r²SCAN in our DFT code: both charges' relaxations, the points of both curves, and the searches for lower electronic states (156 atoms): 865 s on 32 vCPUs (Intel Xeon).", "r²SCAN relaxation of the perfect supercell, and band edges in the primitive cell, in our DFT code (156 atoms): 12 s on one H200."]}